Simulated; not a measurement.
{"material": "amorphous Al₆₁Si₃₉ oxynitride with 22% N", "family": "silicate glasses and oxynitrides", "design": {"base": "Si", "second": "Al", "second_percent": 61, "third": null, "third_percent": 0, "fourth": null, "fourth_percent": 0, "nitrogen": 22}, "nominal_atomic_percent": {"Al": 24.14, "N": 13.29, "O": 47.13, "Si": 15.43}, "method": "One cell of this glass, which learned potentials quenched from the melt and DFT then relaxed. One cell's values scatter about the glass's. Springs kept the hot anions from pairing. So fast a quench leaves more disorder than a real glass has, and the composition may really crystallise or unmix. VASP then calculated the cells in r²SCAN+rVV10 at one k-point, without spin. A cell counts as relaxed if no force is over 0.15 eV/Å. A learned potential proposes how the ions follow a strain or a field, and directions in which it slides are pinned. That can leave one cell's modulus a fifth too high. The moduli are Voigt's averages, an upper bound. Neighbours are counted within 1.32 times the cation's usual distance to its three nearest anions, and their means are over the cations. The mean bond length averages each kind of bond's median. The formation energy is from the elements' crystals and molecules, whose runs had their own cutoff and k-meshes, with no correction. The electrons' responses are plain r²SCAN's. The spectrum is of independent electrons on a finer mesh, with the empty bands raised by HSE06's shift. Tauc's line is fitted where α is 30,000 to 200,000 per cm, and no gap is given where it ends well below the cells' lowest transitions. The index is at 633 nm, from ε∞ in a finite field, with that spectrum's dispersion.", "check_against_measurements": {"summary": "Against measurements on dense films and bulk glasses of oxides and oxynitrides, this method's mean error, and its root-mean-square error in a change, were: density 1% low and 5% (45 cases); Young's modulus 18% low and 21% (29 cases); index 1% high and 3% (34 cases); dielectric constant κ 3% low and 37% (76 cases); Tauc gap 13% low and 23% (31 cases, and 1 with no value). Over amorphous materials of all sorts, they were 1% high and 2% for 50 bond lengths, and 1% high and 13% for 53 coordination numbers. No formation energy or thermal conductivity was compared.", "properties": {"density": {"bar": "met", "least_change_taken_as_resolved": "12%"}, "Young's modulus": {"bar": "missed, with an error in a change of 21% (23% among films), against a bar of 11% and 64% for predicting no change", "least_change_taken_as_resolved": "26%"}, "refractive index": {"bar": "missed, with an error in a change of 4.1% among films, against a bar of 3.5% and 19% for predicting no change", "least_change_taken_as_resolved": "7%"}, "dielectric constant κ": {"bar": "missed, with an error in a change of 37% (45% among films), against a bar of 15% and 90% for predicting no change", "least_change_taken_as_resolved": "45%"}, "Tauc gap": {"bar": "missed, with an error in a change of 23%, against a bar of 9% and 39% for predicting no change", "least_change_taken_as_resolved": "26%"}, "mean bond length": {"bar": "missed, with an error in a change of 2.7% among films, against a bar of 2% and 22% for predicting no change", "least_change_taken_as_resolved": "4%"}, "mean coordination number": {"bar": "missed, with an error in a change of 13% (15% among films), against a bar of 10% and 69% for predicting no change", "least_change_taken_as_resolved": "17%"}}}, "atoms_in_the_cell": {"Al": 23, "N": 13, "O": 45, "Si": 15}, "density_g_per_cm3": 2.913, "youngs_modulus_gpa": 138.027, "mean_coordination": 4.211, "mean_bond_length_angstrom": 1.766, "formation_energy_ev_per_atom": -2.626, "static_dielectric_constant": 7.665, "refractive_index": 1.714, "tauc_gap_ev": 5.313, "bulk_modulus_gpa": 93.546, "shear_modulus_gpa": 55.031, "electronic_dielectric_constant": 2.885, "hse06_gap_between_levels_at_gamma_ev": 4.343, "failures": [], "structure_from_the_learned_potential": {"cubic_cell_side_angstrom": 10.344, "positions_angstrom": {"Al": [[1.903, 6.148, 8.772], [5.925, 4.761, 9.817], [6.808, 8.682, 6.503], [7.027, 7.133, 9.288], [10.229, 5.658, 1.489], [0.45, 2.343, 6.11], [8.847, 0.333, 4.971], [9.98, 8.23, 6.055], [3.023, 6.4, 6.266], [8.449, 9.468, 8.728], [1.556, 10.045, 5.443], [1.972, 1.58, 1.802], [5.9, 6.16, 4.945], [5.013, 6.602, 1.795], [5.89, 1.136, 9.075], [4.584, 7.581, 8.978], [4.189, 3.224, 2.707], [6.861, 2.588, 3.607], [9.625, 1.724, 2.519], [1.208, 8.975, 8.648], [4.973, 0.576, 1.78], [8.049, 8.097, 1.467], [4.033, 3.803, 5.302]], "N": [[5.524, 6.613, 10.306], [0.467, 3.958, 5.238], [8.641, 6.389, 1.961], [5.796, 7.919, 5.161], [3.339, 0.442, 5.903], [4.136, 1.106, 8.561], [5.16, 10.255, 3.507], [8.126, 8.285, 10.015], [5.881, 2.224, 2.018], [10.153, 9.397, 4.646], [9.585, 2.351, 8.713], [8.652, 2.27, 1.063], [7.343, 0.52, 8.146]], "O": [[4.335, 4.139, 9.545], [10.095, 10.132, 8.782], [3.438, 6.728, 7.958], [1.549, 5.565, 7.065], [0.845, 7.416, 9.182], [8.353, 1.512, 3.755], [2.58, 9.504, 3.943], [1.141, 8.936, 6.845], [3.579, 3.049, 6.728], [1.09, 8.056, 2.59], [9.354, 4.895, 7.324], [8.54, 8.551, 7.083], [4.39, 5.474, 5.63], [3.313, 1.584, 3.216], [0.976, 1.267, 4.936], [1.51, 1.773, 7.567], [5.321, 3.191, 4.3], [7.126, 5.393, 8.595], [3.737, 7.535, 2.499], [4.25, 4.918, 1.74], [0.725, 2.788, 2.714], [6.143, 5.887, 3.125], [3.245, 0.449, 1.058], [0.95, 5.321, 2.792], [7.893, 3.993, 3.344], [9.002, 9.302, 2.236], [6.049, 8.0, 8.009], [9.982, 4.514, 0.208], [0.593, 0.42, 2.327], [7.139, 5.436, 5.912], [7.312, 9.803, 5.052], [6.954, 4.464, 0.999], [10.02, 6.625, 5.505], [6.563, 8.359, 2.464], [0.834, 2.018, 0.132], [9.188, 1.444, 6.358], [6.511, 2.727, 9.713], [2.164, 5.318, 10.28], [7.398, 3.141, 7.19], [2.871, 3.938, 3.943], [2.41, 7.149, 4.842], [2.976, 3.015, 1.266], [5.4, 0.09, 0.112], [3.513, 8.799, 9.498], [1.912, 0.125, 9.328]], "Si": [[0.638, 1.219, 8.969], [0.069, 9.293, 2.945], [2.507, 7.899, 3.427], [8.288, 1.858, 7.708], [3.6, 0.05, 9.811], [1.224, 4.026, 3.697], [7.746, 4.731, 7.191], [3.273, 1.546, 7.186], [3.352, 4.37, 0.438], [7.53, 5.257, 2.432], [0.131, 5.288, 6.21], [9.756, 2.962, 10.297], [3.738, 0.364, 4.269], [7.046, 2.761, 0.908], [6.213, 9.009, 3.937]]}}, "structure_relaxed_by_dft": {"cubic_cell_side_angstrom": 10.348, "positions_angstrom": {"Al": [[1.906, 6.159, 8.774], [5.935, 4.751, 9.834], [6.817, 8.622, 6.478], [7.045, 7.122, 9.296], [10.24, 5.672, 1.496], [0.446, 2.34, 6.118], [8.835, 0.329, 4.98], [9.984, 8.236, 6.048], [3.028, 6.414, 6.266], [8.435, 9.48, 8.727], [1.551, 10.06, 5.435], [1.969, 1.586, 1.792], [5.892, 6.144, 4.94], [5.028, 6.618, 1.797], [5.889, 1.161, 9.086], [4.603, 7.578, 8.984], [4.191, 3.229, 2.711], [6.866, 2.596, 3.621], [9.632, 1.727, 2.534], [1.172, 8.982, 8.634], [4.961, 0.593, 1.791], [8.051, 8.097, 1.463], [4.031, 3.803, 5.309]], "N": [[5.542, 6.613, 10.313], [0.463, 3.96, 5.241], [8.652, 6.4, 1.972], [5.776, 7.905, 5.147], [3.329, 0.441, 5.902], [4.134, 1.109, 8.568], [5.164, 10.254, 3.51], [8.133, 8.291, 10.017], [5.889, 2.234, 2.028], [10.155, 9.404, 4.641], [9.61, 2.359, 8.716], [8.661, 2.259, 1.064], [7.348, 0.543, 8.173]], "O": [[4.339, 4.145, 9.554], [10.086, 10.145, 8.778], [3.439, 6.747, 7.958], [1.549, 5.586, 7.065], [0.838, 7.421, 9.183], [8.351, 1.513, 3.763], [2.579, 9.504, 3.946], [1.135, 8.947, 6.835], [3.578, 3.049, 6.737], [1.083, 8.064, 2.577], [9.36, 4.905, 7.328], [8.543, 8.562, 7.077], [4.383, 5.474, 5.632], [3.326, 1.578, 3.204], [0.969, 1.276, 4.932], [1.514, 1.768, 7.566], [5.324, 3.195, 4.309], [7.133, 5.386, 8.605], [3.732, 7.532, 2.491], [4.26, 4.925, 1.745], [0.726, 2.79, 2.714], [6.146, 5.881, 3.13], [3.234, 0.455, 1.052], [0.967, 5.327, 2.793], [7.908, 3.994, 3.35], [8.993, 9.311, 2.236], [6.067, 7.984, 8.002], [9.991, 4.513, 0.225], [0.59, 0.423, 2.324], [7.135, 5.451, 5.927], [7.314, 9.777, 5.05], [6.969, 4.471, 1.011], [10.017, 6.631, 5.499], [6.548, 8.34, 2.449], [0.847, 2.008, 0.135], [9.192, 1.436, 6.366], [6.515, 2.755, 9.725], [2.162, 5.326, 10.284], [7.409, 3.145, 7.193], [2.874, 3.928, 3.946], [2.403, 7.146, 4.837], [2.978, 3.024, 1.271], [5.401, 0.126, 0.123], [3.557, 8.797, 9.539], [1.916, 0.101, 9.318]], "Si": [[0.649, 1.215, 8.973], [0.06, 9.302, 2.942], [2.502, 7.901, 3.419], [8.299, 1.862, 7.721], [3.608, 0.047, 9.816], [1.226, 4.027, 3.703], [7.751, 4.738, 7.2], [3.274, 1.541, 7.19], [3.354, 4.38, 0.444], [7.544, 5.266, 2.443], [0.132, 5.295, 6.208], [9.769, 2.959, 10.308], [3.742, 0.36, 4.27], [7.057, 2.768, 0.919], [6.203, 8.996, 3.93]]}}, "run_times": ["melt and quench on the learned potential PET-MAD-S 1.6 (with VASP's single points, to correct its pressure), 6 runs (96 to 101 atoms): 5,021 to 6,808 s each on 4 vCPUs (AMD EPYC).", "r²SCAN+rVV10 relaxation in VASP, 6 runs (96 to 101 atoms): 183 to 346 s each on 16 vCPUs (AMD EPYC, Intel Xeon).", "r²SCAN response to a field in VASP, 4 runs (96 to 101 atoms): 416 to 897 s each on 16 vCPUs (AMD EPYC, Intel Xeon).", "r²SCAN+rVV10 force constants in VASP, 4 runs (96 to 101 atoms): 334 to 835 s each on 16 vCPUs (AMD EPYC, Intel Xeon).", "r²SCAN+rVV10 elastic constants in VASP, 6 runs (96 to 101 atoms): 566 to 791 s each on 16 vCPUs (AMD EPYC, Intel Xeon).", "HSE06 levels in VASP, 4 runs (96 to 101 atoms): 95 to 141 s each on 16 vCPUs (AMD EPYC).", "r²SCAN optical spectrum in VASP, 4 runs (96 to 101 atoms): 272 to 691 s each on 16 vCPUs (AMD EPYC, Intel Xeon)."]}